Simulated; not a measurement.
{"material": "amorphous SiO₂/largely crystalline HfO₂ with an oxide layer of Pb", "family": "dipole layers between amorphous silica and largely crystalline hafnia", "design": {"dopant": "Pb", "codopant": null, "share": 50}, "added_cations_1e14_per_cm2": {"Pb": 7.26}, "method": "Learned potentials made this structure. NEP89 quenched the two films, and PET-MAD relaxed them, and then, with every mass set to 25 u, melted the middle of the stack at 5000 K, held it at 3200 K for 4.5 ps, cooled it to 1400 K in 9 ps and then to 100 K, and relaxed it. r²SCAN at 500 eV (PAW, Γ point, dipole correction) then relaxed it for up to 12 steps, towards 0.12 eV/Å. Atoms tagged 0 stayed where the potentials put them, and those tagged 2 moved as one body. The undoped stacks' and crystalline oxides' values were calculated beforehand in the DFT code, with the same PAW files. A threshold shift is the vacuum step of a blank, which is the same stack with a layer of HfO₂, less this stack's.", "check_against_measurements": "This method missed its check: for six elements, differences between mean shifts were 0.32 V off, where 0.25 was allowed and predicting no change gives 0.44. That supports a large change's direction, and not its size. The other quantities are unchecked. No measured shift was compared for Pb.", "limits": "There is no silicon channel, gate metal or fixed charge, and the layer was put at the interface by hand. The potentials have no explicit long-range electrostatics. PET-MAD's energies favour large dipoles more than r²SCAN's do, so it probably exaggerates differences between layers. The slab's free faces can set its gap. The melt's height is fixed by an assumed volume for each oxide, which the added thickness mostly repeats.", "note": "This is one small glass. Its step scatters from glass to glass by 0.6 to 1.2 V, depending on the layer, so only the mean of many is a prediction. A state's shares are as the DFT code divides it among the atoms, and another division would give other shares.", "zero_of_the_shifts": "The blank only adds HfO₂ to HfO₂, which should shift nothing, yet its vacuum step lies 0.26 ± 0.05 V from that of the stack with no layer, for an unknown cause. So the zero of these shifts is unsure by about that much, and those from the blank were mostly more negative than the measured ones.", "threshold_shift_of_all_cells_V": {"mean": -0.876, "standard_error": 0.071, "cells": 128, "mean_from_the_stack_with_no_layer": -0.611}, "r2SCAN": {"vacuum_step_hafnia_less_silica_eV": -1.06, "slab_gap_eV": 3.244, "highest_filled_state_shares": {"O": 0.9, "Si": 0.0, "Hf": 0.04, "Pb": 0.06}, "lowest_empty_state_shares": {"O": 0.38, "Si": 0.02, "Hf": 0.03, "Pb": 0.57}, "threshold_shift_V": 0.292, "largest_force_left_eV_per_angstrom": 0.135, "dopants": {"Pb": {"effective_coordination_number": 3.29, "oxygen_bond_angstrom": 2.303, "share_of_its_oxygens_on_Si": 0.18, "share_of_its_oxygens_on_Hf": 0.82}}, "Si_O_Si_bridges": 46, "oxygens_on_one_Si": 4, "O_O_bonds": 0}, "structure_from_the_learned_potentials": {"cell_angstrom": [10.5, 10.5, 30.0], "elements": "O Si Si O O Si Si O O Si O O O O O O Si Si O O O O O Si O O O O O Si O O Si Si Si O O O O O Si O Si O O Si O Si O O O O O O Si Si Si O Si O Si O O O O O Si Si Si O O O O O Hf O O O O O Hf O Hf O Hf O O O O Hf O O O O O Hf O Hf Hf O Hf O O Hf Hf O O O O Hf O O Hf O O Hf Hf O Hf Hf O Hf Hf O O O Hf O O O O Hf O Hf O O Hf Hf O O O O O O O Pb Pb O O O O O Pb Pb Pb O Pb Pb Pb O", "tags": "1000100101101101111100110000111110100111001011001001100111001011001001112222122121212212112222211222212112121122122112121111112121122112221111111111111111111111", "positions_angstrom": [[2.13, 2.635, 10.803], [0.858, 0.258, 6.716], [0.683, 7.931, 6.368], [0.767, 7.976, 7.998], [4.426, 2.22, 11.876], [5.648, 7.048, 6.623], [1.409, 3.101, 6.781], [2.803, 6.605, 14.597], [6.904, 7.275, 5.57], [2.799, 2.179, 12.21], [10.344, 10.025, 12.126], [8.52, 2.298, 8.244], [3.908, 1.364, 9.445], [5.151, 10.352, 11.469], [2.857, 6.079, 8.088], [2.283, 0.632, 12.381], [2.35, 7.299, 13.232], [5.007, 1.277, 10.677], [8.932, 7.766, 11.406], [1.745, 9.15, 10.514], [10.346, 3.455, 6.523], [1.143, 9.414, 5.834], [2.486, 3.116, 13.456], [9.24, 9.345, 11.16], [4.306, 6.373, 5.967], [8.108, 4.556, 7.022], [7.948, 8.412, 7.655], [8.141, 2.042, 5.77], [7.802, 9.974, 11.593], [7.648, 2.603, 9.609], [8.455, 5.253, 11.709], [0.035, 6.105, 10.249], [4.863, 6.75, 11.703], [8.178, 8.204, 6.034], [6.362, 9.32, 11.205], [1.36, 10.481, 8.239], [1.685, 6.778, 5.84], [3.914, 3.911, 9.134], [6.392, 9.183, 9.618], [1.728, 8.799, 13.306], [8.206, 0.493, 6.324], [6.148, 6.028, 7.771], [9.205, 3.796, 12.005], [6.993, 0.261, 7.419], [1.149, 6.353, 12.635], [1.457, 9.795, 12.038], [1.627, 2.932, 8.368], [8.802, 3.104, 6.847], [9.85, 9.458, 9.654], [5.395, 8.51, 7.352], [6.852, 3.969, 9.273], [8.644, 2.753, 10.893], [4.709, 6.322, 10.124], [9.749, 0.4, 6.838], [2.838, 5.842, 6.494], [2.885, 2.664, 9.386], [8.99, 6.369, 10.63], [5.094, 5.51, 12.696], [6.639, 9.308, 8.087], [1.596, 1.596, 6.148], [1.017, 5.417, 11.329], [2.412, 4.269, 6.208], [6.067, 7.862, 11.842], [6.475, 1.588, 10.059], [9.667, 7.594, 5.845], [8.064, 9.692, 5.329], [3.521, 5.454, 9.441], [0.899, 9.18, 9.089], [7.376, 5.182, 8.339], [8.219, 6.207, 9.246], [8.902, 3.485, 13.55], [2.431, 5.317, 10.625], [4.532, 6.574, 22.859], [4.202, 8.323, 24.67], [3.053, 10.073, 24.244], [7.011, 4.824, 24.624], [0.616, 4.806, 21.021], [9.455, 8.326, 24.667], [7.054, 10.077, 22.665], [3.456, 7.139, 19.36], [0.39, 1.324, 23.138], [8.403, 4.76, 20.737], [5.646, 4.823, 23.146], [8.864, 9.314, 19.96], [3.056, 3.073, 24.242], [1.759, 4.829, 24.62], [5.872, 4.837, 21.073], [7.059, 6.568, 22.663], [3.212, 1.524, 20.896], [7.243, 10.214, 20.605], [4.53, 3.074, 22.851], [4.528, 10.076, 22.86], [9.781, 6.577, 22.855], [1.757, 1.324, 24.61], [9.454, 4.829, 24.671], [2.0, 10.239, 20.53], [1.067, 9.719, 18.714], [8.31, 6.574, 24.247], [5.644, 1.326, 23.149], [9.452, 1.319, 24.666], [8.308, 3.075, 24.253], [8.31, 1.451, 20.531], [1.804, 3.078, 22.658], [1.862, 2.97, 20.471], [7.579, 6.673, 17.203], [7.06, 3.074, 22.666], [0.619, 1.256, 20.914], [9.78, 3.078, 22.862], [5.853, 1.347, 21.04], [6.766, 3.011, 17.259], [9.774, 10.074, 22.849], [7.013, 8.323, 24.616], [9.754, 4.815, 19.168], [1.804, 10.071, 22.657], [1.808, 6.573, 22.658], [7.092, 3.131, 20.547], [7.061, 6.371, 20.571], [4.199, 1.328, 24.67], [4.98, 8.441, 18.813], [3.056, 6.573, 24.245], [3.816, 9.768, 19.904], [4.586, 1.209, 19.279], [1.986, 6.388, 20.526], [6.518, 4.895, 16.64], [2.71, 1.571, 18.521], [8.061, 6.741, 15.202], [0.395, 4.828, 23.143], [8.534, 6.696, 19.131], [1.761, 8.326, 24.614], [3.028, 4.605, 20.18], [0.981, 8.309, 20.922], [8.308, 10.073, 24.246], [7.01, 1.328, 24.625], [10.17, 8.229, 18.99], [6.147, 8.285, 20.856], [4.201, 4.819, 24.665], [0.394, 8.327, 23.139], [5.642, 8.325, 23.146], [8.107, 2.226, 16.085], [9.461, 5.148, 17.053], [5.981, 6.44, 18.83], [5.355, 1.548, 17.094], [9.429, 8.082, 17.15], [0.48, 3.238, 18.951], [6.39, 8.267, 17.188], [7.09, 5.052, 14.124], [3.81, 4.601, 14.428], [6.122, 10.269, 18.962], [0.281, 4.056, 11.79], [3.514, 7.515, 12.135], [0.669, 6.407, 18.992], [4.013, 9.413, 17.228], [4.189, 5.083, 18.334], [5.776, 10.092, 15.967], [9.957, 3.171, 15.59], [8.171, 3.331, 18.699], [9.729, 1.298, 18.84], [2.205, 0.144, 16.916], [10.274, 6.815, 15.56], [5.602, 3.075, 19.102]]}, "structure_after_r2SCAN": {"cell_angstrom": [10.5, 10.5, 30.0], "elements": "O Si Si O O Si Si O O Si O O O O O O Si Si O O O O O Si O O O O O Si O O Si Si Si O O O O O Si O Si O O Si O Si O O O O O O Si Si Si O Si O Si O O O O O Si Si Si O O O O O Hf O O O O O Hf O Hf O Hf O O O O Hf O O O O O Hf O Hf Hf O Hf O O Hf Hf O O O O Hf O O Hf O O Hf Hf O Hf Hf O Hf Hf O O O Hf O O O O Hf O Hf O O Hf Hf O O O O O O O Pb Pb O O O O O Pb Pb Pb O Pb Pb Pb O", "tags": "1000100101101101111100110000111110100111001011001001100111001011001001112222122121212212112222211222212112121122122112121111112121122112221111111111111111111111", "positions_angstrom": [[2.198, 2.665, 10.788], [0.858, 0.258, 6.716], [0.683, 7.931, 6.368], [0.767, 7.976, 7.998], [4.472, 2.184, 11.852], [5.648, 7.048, 6.623], [1.409, 3.101, 6.781], [2.751, 6.772, 14.61], [6.904, 7.275, 5.57], [2.851, 2.235, 12.212], [10.346, 10.035, 12.11], [8.52, 2.298, 8.244], [3.924, 1.342, 9.416], [5.151, 10.302, 11.428], [2.857, 6.079, 8.088], [2.254, 0.71, 12.375], [2.35, 7.342, 13.176], [5.017, 1.234, 10.649], [9.005, 7.697, 11.434], [1.764, 9.183, 10.498], [10.346, 3.455, 6.523], [1.143, 9.414, 5.834], [2.615, 3.192, 13.452], [9.255, 9.285, 11.17], [4.306, 6.373, 5.967], [8.108, 4.556, 7.022], [7.948, 8.412, 7.655], [8.141, 2.042, 5.77], [7.809, 9.901, 11.587], [7.648, 2.597, 9.59], [8.535, 5.125, 11.716], [0.033, 6.002, 10.219], [4.926, 6.649, 11.744], [8.178, 8.204, 6.034], [6.364, 9.26, 11.2], [1.36, 10.481, 8.239], [1.685, 6.778, 5.84], [3.941, 3.893, 9.072], [6.402, 9.154, 9.611], [1.802, 8.859, 13.228], [8.206, 0.493, 6.324], [6.148, 6.028, 7.771], [9.305, 3.676, 11.942], [6.993, 0.261, 7.419], [1.173, 6.391, 12.569], [1.467, 9.86, 11.998], [1.627, 2.932, 8.368], [8.802, 3.104, 6.847], [9.852, 9.418, 9.66], [5.395, 8.51, 7.352], [6.852, 3.969, 9.273], [8.745, 2.702, 10.778], [4.765, 6.227, 10.157], [9.749, 0.4, 6.838], [2.838, 5.842, 6.494], [2.912, 2.655, 9.356], [9.005, 6.29, 10.659], [5.143, 5.438, 12.776], [6.639, 9.308, 8.087], [1.596, 1.596, 6.148], [1.052, 5.392, 11.308], [2.412, 4.269, 6.208], [6.1, 7.801, 11.829], [6.496, 1.575, 10.073], [9.667, 7.594, 5.845], [8.064, 9.692, 5.329], [3.556, 5.429, 9.425], [0.899, 9.18, 9.089], [7.376, 5.182, 8.339], [8.2, 6.189, 9.282], [8.975, 3.082, 13.399], [2.458, 5.3, 10.596], [4.314, 4.818, 22.442], [3.984, 6.567, 24.253], [2.836, 8.318, 23.827], [6.793, 3.068, 24.206], [0.376, 3.071, 20.581], [9.237, 6.571, 24.25], [6.836, 8.321, 22.247], [3.218, 5.406, 18.946], [0.172, -0.432, 22.72], [8.174, 2.994, 20.311], [5.429, 3.067, 22.728], [8.678, 7.569, 19.614], [2.839, 1.317, 23.824], [1.541, 3.073, 24.203], [5.651, 3.082, 20.658], [6.842, 4.812, 22.245], [2.982, -0.254, 20.449], [7.045, 8.482, 20.201], [4.312, 1.318, 22.434], [4.31, 8.321, 22.442], [9.563, 4.821, 22.437], [1.539, -0.432, 24.193], [9.236, 3.073, 24.253], [1.789, 8.472, 20.167], [0.866, 8.015, 18.334], [8.092, 4.818, 23.83], [5.427, -0.43, 22.731], [9.234, -0.436, 24.248], [8.09, 1.319, 23.835], [8.1, -0.275, 20.125], [1.586, 1.322, 22.24], [1.676, 1.2, 19.979], [7.312, 5.02, 16.852], [6.842, 1.318, 22.248], [0.406, -0.485, 20.475], [9.562, 1.322, 22.444], [5.625, -0.401, 20.601], [6.597, 1.354, 16.756], [9.556, 8.318, 22.432], [6.795, 6.568, 24.198], [9.537, 3.101, 18.771], [1.586, 8.315, 22.24], [1.591, 4.818, 22.24], [6.847, 1.373, 20.106], [6.85, 4.612, 20.176], [3.981, -0.428, 24.252], [4.746, 6.702, 18.501], [2.838, 4.817, 23.828], [3.618, 8.023, 19.603], [4.381, -0.578, 18.794], [1.75, 4.64, 20.106], [6.269, 3.257, 16.178], [2.557, 0.086, 18.087], [7.718, 5.216, 14.864], [0.177, 3.072, 22.726], [8.327, 4.99, 18.765], [1.543, 6.57, 24.197], [2.81, 2.871, 19.805], [0.746, 6.545, 20.52], [8.09, 8.317, 23.829], [6.792, -0.428, 24.208], [9.956, 6.514, 18.589], [5.912, 6.538, 20.44], [3.983, 3.064, 24.247], [0.176, 6.572, 22.722], [5.424, 6.569, 22.728], [7.891, 0.85, 15.402], [9.206, 3.513, 16.643], [5.776, 4.68, 18.455], [5.285, -0.154, 16.64], [9.126, 6.435, 16.784], [0.228, 1.51, 18.493], [5.952, 6.485, 16.757], [6.718, 3.618, 13.754], [3.776, 4.775, 14.558], [5.973, 8.503, 18.55], [0.375, 4.027, 11.858], [3.572, 7.438, 12.135], [0.452, 4.687, 18.557], [3.811, 8.059, 17.098], [3.997, 3.249, 17.964], [5.42, 8.378, 15.544], [9.812, 1.77, 15.221], [7.948, 1.595, 18.242], [9.51, -0.444, 18.436], [1.925, -1.451, 16.538], [9.932, 5.234, 15.099], [5.369, 1.336, 18.66]]}, "run_times": ["melt and quench of 2 cells with the learned potential PET-MAD, 64 runs (160 atoms): 1,930 to 5,071 s each on 4 vCPUs (AMD EPYC, Intel Xeon).", "r²SCAN relaxation, 128 runs (160 atoms): 90 to 915 s each on 16 vCPUs (AMD EPYC, Intel Xeon).", "HSE06 single point, 4 runs (160 atoms): 415 to 471 s each on 16 vCPUs (AMD EPYC)."]}